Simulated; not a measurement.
{"formula": "Ag2NiMn2S6", "space_group": "C2/m", "property": "relaxed structure and formation energy", "method": {"name": "r²SCAN", "program": "our DFT code", "known_error": "On compounds other than oxides and halides in our tests, it missed measured formation enthalpies by 0.06 eV per atom and volumes by 1.6% on average. Its competing phases and elements may have used any of our builds. Put on one zero, their energies agreed within 0.13 meV per atom in nine of ten, but about one magnetic run in fifty ended in another state."}, "notes": ["A learned potential took the relaxation's first steps, and DFT finished it. No distortion of lower symmetry was looked for, except any that an order of spins or orbitals brings, so the crystal may be unstable against one.", "The hull is built from a list of measured and predicted phases of these elements, in the same method. Most of those were relaxed by a learned potential and then loosely by DFT, which in a few left the potential's cell as it was.", "In our tests the cohesive energies of 22 transition metals missed by 0.4 eV per atom on average, and a compound carries its elements' errors in proportion.", "A label such as S1 counts that element's sites, in the structure's order.", "Our list of phases has no other structure of this formula, so none was compared.", "Its gap is called direct or indirect in the zone of the magnetic cell, which is twice as large as the crystal's primitive cell and folds its bands.", "r²SCAN's large moments can open a gap in a chalcogenide or pnictide of Fe, Co or Ni that is really a metal, as FeSe is, though a real gap may also be over twice as wide.", "r²SCAN can choose the wrong magnetic order, or give one to a crystal that really has none."], "structure": {"cell": {"a": 5.944, "b": 10.318, "c": 7.757, "beta": 113.48}, "sites": [["Ag", "4g", 0, 0.183, 0], ["Ni", "2c", 0, 0, 0.5], ["Mn", "4h", 0, 0.3411, 0.5], ["S", "4i", 0.4374, 0, 0.6836], ["S", "8j", 0.0755, 0.1695, 0.3232]], "relaxed_in": "r²SCAN", "before_relaxation": {"source": "a calculated one from the Alexandria database", "space_group": "C2/m", "cell": {"a": 5.988, "b": 9.703, "c": 7.334, "beta": 103.86}, "sites": [["Ag", "4g", 0, 0.1626, 0], ["Ni", "2c", 0, 0, 0.5], ["Mn", "4h", 0, 0.3624, 0.5], ["S", "4i", 0.3825, 0, 0.694], ["S", "8j", 0.1169, 0.1708, 0.3362]]}}, "values": {"formation_energy_eV_per_atom": -0.532, "energy_above_hull_meV_per_atom": 39, "cohesive_energy_eV_per_atom": 3.68, "band_gap_eV": 0.69, "gap_is_direct": false, "least_direct_gap_eV": 0.77, "density_g_per_cm3": 4.39, "volume_Å3_per_atom": 19.83, "magnetic_order": "antiferromagnetic", "kind_of_order_is_decided_in_this_method": true, "net_moment_μB_per_formula_unit": 0.0, "dimensions_of_bonding": 3, "is_polar": false, "nearest_neighbours_Å": {"Mn–S": 2.3, "Ag–S": 2.37, "Ni–S": 2.37}, "neighbours": {"Ag": "2 S at 2.37 Å (173° apart)", "Ni": "6 S (4 at 2.37 and 2 at 2.42 Å) [NiS₆ octahedron, angles 85 to 95°]", "Mn": "6 S (2 at 2.30, 2 at 2.35 and 2 at 2.39 Å) [MnS₆ octahedron, angles 84 to 94°]", "S1": "2 Mn at 2.30 Å and 1 Ni at 2.42 Å", "S2": "2 Mn at 2.35 and 2.39 Å, 1 Ag at 2.37 Å and 1 Ni at 2.37 Å"}, "shortest_distances_of_other_pairs_Å": {"Ag–Ag": 3.28, "Mn–Mn": 3.28, "Ni–Mn": 3.39, "Ag–Mn": 3.84}, "lowest_mixture_of_other_formulas": [{"formula": "AgMn2S4", "space_group": "Fd-3m", "share_of_atoms": 0.424, "formation_energy_eV_per_atom": -0.697, "structure_is_by_analogy": true}, {"formula": "NiS2", "space_group": "Pa-3", "share_of_atoms": 0.273, "formation_energy_eV_per_atom": -0.429, "structure_is_from": "the Materials Project"}, {"formula": "Ag2S", "space_group": "Cmcm", "share_of_atoms": 0.182, "formation_energy_eV_per_atom": -0.125, "structure_is_from": "the Materials Project"}, {"formula": "MnS", "space_group": "F-43m", "share_of_atoms": 0.121, "formation_energy_eV_per_atom": -1.12, "structure_is_from": "the Materials Project"}], "energy_above_that_mixture_meV_per_atom": 39}, "repeats": [{"of": "relaxation and ground state", "report": ["VASP relaxed Ag₂NiMn₂S₆ again in r²SCAN, from our DFT code's structure but with its own starting spins, with VASP's own PAW files and energies of the elements. Our DFT code's values are in brackets.", "It has space group C2/m, with a = 5.945 Å (5.944 Å), b = 10.326 Å (10.318 Å), c = 7.762 Å (7.757 Å), β = 113.72° (113.48°), and no atom shifted by more than 0.027 Å within the cell.", "Formation energy: −0.538 eV per atom (−0.532).", "Volume: 19.83 Å³ per atom (19.83).", "Gap: 0.69 eV (0.69).", "Net moment: 0.00 μB per formula unit (0.00).", "Largest site moment: 3.00 μB (2.99).", "Magnetism: antiferromagnetic, with no net moment. Spins are parallel out to 3.28 Å, and opposed in all of the Mn–Ni pairs at 3.40 Å and in all of the Mn–Mn pairs at 3.52 Å. The moments within atomic spheres, whose radii are about 0.4 of each atom's shortest bond and so grow with it, are Ni ±1.30, Mn ±3.00, S1 ±0.13, S2 ±0.05 μB.", "This is the lowest state found from 12 collinear starts. On the structure relaxed from parallel spins, rougher runs with fewer k-points give the states these energies in meV per Ni or Mn atom, by the share of pairs that are opposed: this order (none of Mn–Mn at 3.31 Å, all of Mn–Ni at 3.39 Å, all of Mn–Mn at 3.50 Å and none of Mn–Ni at 7.30 Å), −38; none of Mn–Mn at 3.31 Å, all of Mn–Ni at 3.39 Å, all of Mn–Mn at 3.50 Å and all of Mn–Ni at 7.30 Å, −37; all of Mn–Mn at 3.31 Å, half of Mn–Ni at 3.39 Å, half of Mn–Mn at 3.50 Å and half of Mn–Ni at 7.30 Å, −27; Mn opposed to Ni (none of Mn–Mn at 3.31 Å, all of Mn–Ni at 3.39 Å, none of Mn–Mn at 3.50 Å and all of Mn–Ni at 7.30 Å), −18.9; parallel, 0. With each relaxed and with the full k-points, this state lies 41 meV per Ni or Mn atom below parallel spins. The list leaves out further states, from −22 up."], "run_times": {"this_calculation": ["The learned potential PET-OMat, finite-difference Hessian to precondition DFT's relaxation, 4 runs: from 12 s to 15 s (both of those: 11 atoms) on 4 vCPUs (AMD EPYC), summing to 54 s."]}}], "notes_on_the_results": {"notes": ["Through its 6 S, Ni shares edges with 6 Mn. Through its 6 S, Mn shares edges with 3 Ni and 3 Mn. That count leaves out Ag.", "The formation energy is relative to fcc Ag, ferromagnetic fcc Ni, antiferromagnetic δ-Mn (lower in r²SCAN than its usual form) and orthorhombic S₈.", "The MnS in the mixture lies 45 meV per atom below its usual form, which is in space group Fm-3m (COD 9008675)."]}, "run_times": {"relaxation_and_ground_state": ["The learned potential PET-OMat, first guess at the structure, which DFT may not use (11 atoms): 17 s on 4 vCPUs (AMD EPYC).", "Our DFT code, r²SCAN single point, 8 runs (11 atoms): from 9 s (100 k-points, light settings) to 21 s (100 k-points, spin-polarised, light settings) on 4 vCPUs (AMD EPYC), summing to 2.1 min.", "Our DFT code, r²SCAN single point, 18 runs (spin-polarised): from 7 s (22 atoms, 50 k-points, light settings) to 30 s (22 atoms, 96 k-points) on 16 vCPUs, summing to 4.9 min.", "Our DFT code, r²SCAN relaxation, with its SCF unconverged (11 atoms, 192 k-points, spin-polarised, 1 step): 2.0 min on 16 vCPUs (AMD EPYC).", "Our DFT code, r²SCAN relaxation (11 atoms, 192 k-points, spin-polarised, 15 steps): 15 min on 16 vCPUs (AMD EPYC).", "Our DFT code, r²SCAN relaxation, 4 runs (spin-polarised): from 10 s (11 atoms, 100 k-points, 2 steps) to 71 s (22 atoms, 108 k-points, 10 steps) on 16 vCPUs (AMD EPYC), summing to 2.2 min.", "Our DFT code, r²SCAN single point with band energies, 3 runs (22 atoms, 96 k-points, spin-polarised): from 43 s (bands at 41 k-points) to 78 s (bands at 106 k-points) on 16 vCPUs (AMD EPYC), summing to 2.9 min.", "Together these used 7.3 vCPU-hours."]}}